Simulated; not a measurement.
{"material": "amorphous La₀.₇Zr₀.₃O₁.₆₅ on Si₃Ge", "family": "amorphous insulators on silicon, germanium and other cubic channels", "design": {"channel": "Si3Ge", "host": "La", "guest": "Zr", "share": 0.3, "nitrogen": 0}, "what": "one periodic stack of amorphous La₀.₇Zr₀.₃O₁.₆₅ and Si₃Ge(001), with two interfaces", "formula": "La28Zr12Ge24O82Si64", "method": "A stack is periodic, with two abrupt interfaces on Si₃Ge(001), and has no native oxide, interlayer, hydrogen or fixed charge. The insulator has just enough extra anions to take the electrons of the faces' cut bonds. The channel is an unstrained, ordered cell of eight atoms, and not a random alloy. The insulator was melted and quenched between the faces by the learned potential PET-MAD, with every mass set to 25 u, under restraints that keep the channel whole, its back bonds free of anions, the anions apart and the film unpolarised. Then r²SCAN relaxed it for up to about eight steps at one k-point, with the channel's inner planes held, and lined up the two sides by the potentials at their atoms. The insulator's edges are medians over 6 cells of the glass alone, which PET-MAD quenched and r²SCAN relaxed. They are from PBE0 with 1/ε∞ of exact exchange, in one snapshot of PET-MAD's zero-point and 300 K vibrations. The channel's edges are HSE06's at r²SCAN's lattice, with the valence edge raised as spin–orbit coupling raises r²SCAN's. The code is our DFT code, but for the channel's lattice and spin–orbit shift and the glass's ε∞, which are VASP's.", "check_against_measurements": {"summary": "This method failed its check, against internal photoemission from one group on 12 channels and photoemission from seven groups on silicon. Between channels, a change in the insulator's conduction edge over the channel's valence edge was 0.68 eV off (root mean square), where 0.5 was allowed and predicting no change gives 0.70. A change of insulator was 0.69 eV off for electrons, against 0.64, and 0.87 for holes, against 0.92. Without silica, both were about twice as far off as predicting no change. Against internal photoemission, the conduction edges of insulators other than silica lay 0.5 eV too low on silicon, on average, and 0.5 eV too high on germanium. Barriers for holes were 0.7 eV too high on average, and Al₂O₃'s and HfO₂'s on silicon 0.9 to 2.3 eV too high. Nine of the alloy channels weren't compared, SiGe among them. The channel's gap, which the barrier for electrons subtracts, is unchecked, as are the density, the permittivity and the bonds.", "properties": {}}, "caveats": ["The potential feels no long-range field, and it sets where the ions near the interface end up, and so the interface's dipole. Melting eight pairs again in r²SCAN moved their mean barriers by up to 0.7 eV, and the standard errors leave that out.", "A stack has a gap if r²SCAN gives it over 0.3 eV at its one k-point. The others are averaged in, and the mean is unsound if they are the majority.", "By our own rule, a cell is partly crystallised if its cations' strongest Bragg peak is over half a perfect crystal's. Glassy ones have 0.15 to 0.4 of it, and some lie between.", "The hybrid's gaps of these glasses can miss those of real films by about 2 eV either way. Silica's is 9.9 eV against a measured 8.9 (Afanas'ev and Stesmans, 2000)."], "against_photoemission": "This very pair wasn't compared. In the check's AlLaO₃ on Si, the insulator's conduction edge over the channel's valence edge is within 0.1 eV of one group's measured value, and the barrier for holes is 0.36 eV above what follows from that group's gap of the insulator. In the check's LaLuO₃ on Si, the insulator's conduction edge over the channel's valence edge is 0.12 eV below one group's measured value, and the barrier for holes is 0.21 eV above what follows from that group's gap of the insulator. In the check's LaScO₃ on Si, the insulator's conduction edge over the channel's valence edge is 0.18 eV below one group's measured value, and the barrier for holes is within 0.1 eV of what follows from that group's gap of the insulator. This design may miss by another amount.", "this_stack": {"electron_barrier_ev": 2.008, "hole_barrier_ev": 2.544, "r2scan_gap_at_one_k_point_ev": 0.933}, "mean_of_all_stacks": {"electron_barrier_ev": 2.028, "hole_barrier_ev": 2.525, "percent_with_a_gap": 90.0}, "partly_crystallised": false, "strongest_bragg_peak_of_the_cations": 0.457, "mean_atom_of_the_channel_faces": {"bonds_to_insulator_anions": 2.0, "bonds_to_insulator_cations": 0.0, "bonds_along_the_face": 0.0, "share_with_under_four_bonds": 0.0}, "largest_force_left_ev_angstrom": 0.104, "quench_ps": 13.8, "structure_from_learned_potential": {"lattice_angstrom": [[10.99, 0.0, 0.0], [0.0, 10.99, 0.0], [0.0, 0.0, 31.873]], "sites_fractional": [["Si", 0.016, 0.0299, 0.4318], ["Si", 0.2359, 0.2203, 0.4313], ["Si", 0.9775, 0.4988, 0.4333], ["Si", 0.2801, 0.7577, 0.4354], ["Si", 0.4703, 0.9861, 0.4331], ["Si", 0.7714, 0.2913, 0.4402], ["Si", 0.5259, 0.5188, 0.434], ["Si", 0.7337, 0.726, 0.434], ["Ge", 0.1227, 0.3754, 0.3936], ["Si", 0.3733, 0.1216, 0.3864], ["Ge", 0.1215, 0.8678, 0.3942], ["Si", 0.3861, 0.6268, 0.3899], ["Ge", 0.6278, 0.3742, 0.3906], ["Si", 0.8757, 0.1439, 0.3929], ["Ge", 0.6245, 0.8768, 0.3939], ["Si", 0.8703, 0.627, 0.387], ["Si", 0.0005, 0.2543, 0.346], ["Ge", 0.2453, 0.9935, 0.3451], ["Si", 0.9997, 0.7496, 0.3462], ["Ge", 0.2516, 0.5017, 0.3476], ["Si", 0.501, 0.2499, 0.346], ["Ge", 0.7526, 0.0071, 0.3488], ["Si", 0.5034, 0.7534, 0.3457], ["Ge", 0.7488, 0.4992, 0.3439], ["Si", 0.1236, 0.1264, 0.3017], ["Si", 0.3764, 0.3736, 0.3017], ["Si", 0.1236, 0.6264, 0.3017], ["Si", 0.3764, 0.8736, 0.3017], ["Si", 0.6236, 0.1264, 0.3017], ["Si", 0.8764, 0.3736, 0.3017], ["Si", 0.6236, 0.6264, 0.3017], ["Si", 0.8764, 0.8736, 0.3017], ["Si", 0.9986, 0.0014, 0.2596], ["Si", 0.2514, 0.2486, 0.2596], ["Si", 0.9986, 0.5014, 0.2596], ["Si", 0.2514, 0.7486, 0.2596], ["Si", 0.4986, 0.0014, 0.2596], ["Si", 0.7514, 0.2486, 0.2596], ["Si", 0.4986, 0.5014, 0.2596], ["Si", 0.7514, 0.7486, 0.2596], ["Ge", 0.1236, 0.3736, 0.2165], ["Si", 0.3764, 0.1264, 0.2165], ["Ge", 0.1236, 0.8736, 0.2165], ["Si", 0.3764, 0.6264, 0.2165], ["Ge", 0.6236, 0.3736, 0.2165], ["Si", 0.8764, 0.1264, 0.2165], ["Ge", 0.6236, 0.8736, 0.2165], ["Si", 0.8764, 0.6264, 0.2165], ["Si", 0.9986, 0.2486, 0.1724], ["Ge", 0.2514, 0.0014, 0.1724], ["Si", 0.9986, 0.7486, 0.1724], ["Ge", 0.2514, 0.5014, 0.1724], ["Si", 0.4986, 0.2486, 0.1724], ["Ge", 0.7514, 0.0014, 0.1724], ["Si", 0.4986, 0.7486, 0.1724], ["Ge", 0.7514, 0.5014, 0.1724], ["Si", 0.1236, 0.1264, 0.1293], ["Si", 0.3764, 0.3736, 0.1293], ["Si", 0.1236, 0.6264, 0.1293], ["Si", 0.3764, 0.8736, 0.1293], ["Si", 0.6236, 0.1264, 0.1293], ["Si", 0.8764, 0.3736, 0.1293], ["Si", 0.6236, 0.6264, 0.1293], ["Si", 0.8764, 0.8736, 0.1293], ["Si", 0.0002, 0.0005, 0.0889], ["Si", 0.2513, 0.2472, 0.0882], ["Si", 0.0009, 0.4982, 0.0863], ["Si", 0.2533, 0.7465, 0.0863], ["Si", 0.499, 0.0004, 0.0861], ["Si", 0.7519, 0.2475, 0.0864], ["Si", 0.499, 0.5009, 0.0865], ["Si", 0.7525, 0.7464, 0.087], ["Ge", 0.1183, 0.3599, 0.0442], ["Si", 0.3784, 0.1318, 0.0444], ["Ge", 0.123, 0.8741, 0.0461], ["Si", 0.3738, 0.6219, 0.0415], ["Ge", 0.6238, 0.3711, 0.0436], ["Si", 0.8817, 0.1234, 0.045], ["Ge", 0.62, 0.8665, 0.0436], ["Si", 0.8829, 0.6268, 0.0436], ["Si", 0.0145, 0.2214, 0.9982], ["Ge", 0.2335, 0.0197, 0.0031], ["Si", 0.985, 0.7717, 0.002], ["Ge", 0.2577, 0.4701, 0.0005], ["Si", 0.4783, 0.2712, 0.0003], ["Ge", 0.7715, 0.979, 0.0036], ["Si", 0.5202, 0.722, 0.9993], ["Ge", 0.7468, 0.5081, 0.0002], ["O", 0.0823, 0.6222, 0.883], ["O", 0.4702, 0.6147, 0.6123], ["La", 0.9433, 0.8043, 0.8952], ["La", 0.9115, 0.0719, 0.8228], ["O", 0.8788, 0.8649, 0.9855], ["O", 0.9779, 0.7636, 0.544], ["O", 0.9885, 0.0183, 0.8918], ["O", 0.7223, 0.5509, 0.7566], ["Zr", 0.457, 0.8657, 0.7423], ["La", 0.5751, 0.0579, 0.8127], ["O", 0.1781, 0.8863, 0.5248], ["O", 0.8118, 0.3582, 0.6348], ["O", 0.4535, 0.0732, 0.7469], ["O", 0.6403, 0.8954, 0.7547], ["O", 0.1904, 0.4709, 0.8024], ["Zr", 0.0143, 0.962, 0.5317], ["O", 0.157, 0.2467, 0.8885], ["O", 0.6547, 0.0814, 0.6475], ["Zr", 0.6557, 0.6635, 0.6168], ["O", 0.9476, 0.9858, 0.4743], ["La", 0.7383, 0.236, 0.9229], ["O", 0.2982, 0.0649, 0.8627], ["La", 0.1755, 0.4715, 0.7255], ["O", 0.237, 0.6676, 0.5734], ["O", 0.4775, 0.7713, 0.9538], ["O", 0.695, 0.2579, 0.4815], ["Zr", 0.0539, 0.6049, 0.818], ["O", 0.916, 0.0125, 0.7448], ["O", 0.0828, 0.1306, 0.5421], ["O", 0.0282, 0.5775, 0.4728], ["O", 0.4794, 0.6859, 0.7495], ["O", 0.7339, 0.9439, 0.8415], ["O", 0.0525, 0.7323, 0.9598], ["La", 0.9838, 0.7808, 0.6267], ["O", 0.6591, 0.5792, 0.6742], ["Zr", 0.4697, 0.2673, 0.7547], ["O", 0.6387, 0.2364, 0.781], ["La", 0.8319, 0.602, 0.524], ["La", 0.4973, 0.2646, 0.5115], ["O", 0.4437, 0.8705, 0.8159], ["La", 0.3913, 0.598, 0.8161], ["O", 0.2661, 0.6873, 0.481], ["La", 0.3791, 0.3516, 0.6255], ["O", 0.4848, 0.0486, 0.4797], ["O", 0.845, 0.6198, 0.6119], ["O", 0.538, 0.2142, 0.9591], ["La", 0.7233, 0.7467, 0.806], ["O", 0.7277, 0.0268, 0.9529], ["La", 0.0267, 0.421, 0.9055], ["O", 0.0308, 0.6206, 0.752], ["O", 0.361, 0.3986, 0.5532], ["O", 0.8907, 0.7844, 0.6947], ["La", 0.0524, 0.8423, 0.7409], ["O", 0.3623, 0.0971, 0.5556], ["O", 0.1641, 0.3099, 0.6042], ["La", 0.2652, 0.0625, 0.7073], ["La", 0.1413, 0.0991, 0.6129], ["La", 0.439, 0.6127, 0.539], ["O", 0.3611, 0.5331, 0.6891], ["La", 0.4247, 0.254, 0.8917], ["O", 0.4094, 0.2464, 0.8171], ["La", 0.6032, 0.576, 0.9078], ["O", 0.8254, 0.239, 0.8594], ["O", 0.8733, 0.4011, 0.4541], ["O", 0.3003, 0.2634, 0.4749], ["O", 0.3774, 0.3682, 0.9814], ["O", 0.1313, 0.1199, 0.4464], ["La", 0.7266, 0.3994, 0.8174], ["La", 0.9968, 0.4435, 0.6208], ["La", 0.2978, 0.7051, 0.6455], ["O", 0.4833, 0.4663, 0.4793], ["O", 0.9921, 0.2395, 0.7811], ["La", 0.1675, 0.3285, 0.5302], ["O", 0.7749, 0.4659, 0.9474], ["Zr", 0.2569, 0.9043, 0.8236], ["O", 0.3937, 0.5957, 0.8878], ["O", 0.6234, 0.6185, 0.9883], ["O", 0.2712, 0.9695, 0.9523], ["Zr", 0.952, 0.207, 0.7211], ["O", 0.9267, 0.4846, 0.8397], ["O", 0.0752, 0.1383, 0.682], ["O", 0.0466, 0.5083, 0.5504], ["O", 0.6022, 0.3706, 0.8836], ["O", 0.6288, 0.6227, 0.4471], ["O", 0.9745, 0.9682, 0.5939], ["O", 0.5523, 0.2683, 0.6038], ["O", 0.4249, 0.884, 0.6802], ["Zr", 0.3528, 0.9556, 0.5192], ["O", 0.7819, 0.1901, 0.7034], ["Zr", 0.1252, 0.6706, 0.5252], ["O", 0.1877, 0.5048, 0.9524], ["La", 0.2504, 0.7054, 0.9248], ["O", 0.3408, 0.1335, 0.6453], ["O", 0.1467, 0.8724, 0.6677], ["La", 0.6056, 0.9143, 0.9093], ["O", 0.6471, 0.6244, 0.5534], ["O", 0.4415, 0.8515, 0.5559], ["O", 0.273, 0.8873, 0.7537], ["O", 0.6114, 0.5967, 0.8356], ["O", 0.6605, 0.8339, 0.6316], ["La", 0.497, 0.9995, 0.6155], ["La", 0.7532, 0.9606, 0.6965], ["O", 0.1254, 0.0202, 0.8023], ["Zr", 0.6743, 0.2627, 0.6542], ["O", 0.9457, 0.283, 0.9594], ["La", 0.193, 0.2398, 0.8118], ["O", 0.9394, 0.7634, 0.8201], ["O", 0.1753, 0.8702, 0.8824], ["O", 0.2793, 0.2701, 0.7395], ["O", 0.9928, 0.3861, 0.7025], ["O", 0.5413, 0.3415, 0.6948], ["O", 0.7332, 0.7502, 0.8971], ["O", 0.2103, 0.7254, 0.814], ["O", 0.3675, 0.8786, 0.4506], ["O", 0.4799, 0.4471, 0.7702], ["La", 0.8575, 0.5668, 0.7051], ["O", 0.7982, 0.7541, 0.4779], ["Zr", 0.5328, 0.5345, 0.7171], ["Zr", 0.1622, 0.054, 0.9056], ["O", 0.1057, 0.596, 0.658], ["O", 0.5662, 0.1056, 0.8841], ["O", 0.1187, 0.1258, 0.9793]]}, "structure_after_r2scan": {"lattice_angstrom": [[10.99, 0.0, 0.0], [0.0, 10.99, 0.0], [0.0, 0.0, 31.873]], "sites_fractional": [["Si", 0.017, 0.0296, 0.4291], ["Si", 0.2382, 0.2199, 0.4297], ["Si", 0.9783, 0.4971, 0.4308], ["Si", 0.2821, 0.7583, 0.4326], ["Si", 0.472, 0.9869, 0.4301], ["Si", 0.7713, 0.2895, 0.4375], ["Si", 0.5262, 0.5178, 0.4319], ["Si", 0.7352, 0.7241, 0.4314], ["Ge", 0.1247, 0.3752, 0.3927], ["Si", 0.3743, 0.1226, 0.3847], ["Ge", 0.1205, 0.8656, 0.3935], ["Si", 0.3869, 0.6263, 0.3883], ["Ge", 0.6267, 0.3728, 0.3892], ["Si", 0.8765, 0.1436, 0.3913], ["Ge", 0.6267, 0.877, 0.393], ["Si", 0.8716, 0.6261, 0.3853], ["Si", 0.0015, 0.2545, 0.3451], ["Ge", 0.245, 0.9929, 0.3446], ["Si", 0.9998, 0.7492, 0.345], ["Ge", 0.2521, 0.5019, 0.3466], ["Si", 0.5013, 0.2498, 0.3447], ["Ge", 0.7534, 0.007, 0.3476], ["Si", 0.5046, 0.7538, 0.345], ["Ge", 0.7485, 0.4989, 0.343], ["Si", 0.1236, 0.1264, 0.3017], ["Si", 0.3764, 0.3736, 0.3017], ["Si", 0.1236, 0.6264, 0.3017], ["Si", 0.3764, 0.8736, 0.3017], ["Si", 0.6236, 0.1264, 0.3017], ["Si", 0.8764, 0.3736, 0.3017], ["Si", 0.6236, 0.6264, 0.3017], ["Si", 0.8764, 0.8736, 0.3017], ["Si", 0.9986, 0.0014, 0.2596], ["Si", 0.2514, 0.2486, 0.2596], ["Si", 0.9986, 0.5014, 0.2596], ["Si", 0.2514, 0.7486, 0.2596], ["Si", 0.4986, 0.0014, 0.2596], ["Si", 0.7514, 0.2486, 0.2596], ["Si", 0.4986, 0.5014, 0.2596], ["Si", 0.7514, 0.7486, 0.2596], ["Ge", 0.1236, 0.3736, 0.2165], ["Si", 0.3764, 0.1264, 0.2165], ["Ge", 0.1236, 0.8736, 0.2165], ["Si", 0.3764, 0.6264, 0.2165], ["Ge", 0.6236, 0.3736, 0.2165], ["Si", 0.8764, 0.1264, 0.2165], ["Ge", 0.6236, 0.8736, 0.2165], ["Si", 0.8764, 0.6264, 0.2165], ["Si", 0.9986, 0.2486, 0.1724], ["Ge", 0.2514, 0.0014, 0.1724], ["Si", 0.9986, 0.7486, 0.1724], ["Ge", 0.2514, 0.5014, 0.1724], ["Si", 0.4986, 0.2486, 0.1724], ["Ge", 0.7514, 0.0014, 0.1724], ["Si", 0.4986, 0.7486, 0.1724], ["Ge", 0.7514, 0.5014, 0.1724], ["Si", 0.1236, 0.1264, 0.1293], ["Si", 0.3764, 0.3736, 0.1293], ["Si", 0.1236, 0.6264, 0.1293], ["Si", 0.3764, 0.8736, 0.1293], ["Si", 0.6236, 0.1264, 0.1293], ["Si", 0.8764, 0.3736, 0.1293], ["Si", 0.6236, 0.6264, 0.1293], ["Si", 0.8764, 0.8736, 0.1293], ["Si", 0.0018, 0.0001, 0.0883], ["Si", 0.249, 0.2491, 0.0884], ["Si", 0.9991, 0.4996, 0.0862], ["Si", 0.2514, 0.7487, 0.0857], ["Si", 0.4987, 0.0007, 0.0857], ["Si", 0.7506, 0.2482, 0.0866], ["Si", 0.497, 0.5025, 0.0863], ["Si", 0.7503, 0.7475, 0.0859], ["Ge", 0.1141, 0.3603, 0.0442], ["Si", 0.3764, 0.1339, 0.0448], ["Ge", 0.1253, 0.8772, 0.0435], ["Si", 0.3686, 0.6217, 0.0406], ["Ge", 0.6222, 0.3723, 0.0439], ["Si", 0.8806, 0.124, 0.0452], ["Ge", 0.6164, 0.8672, 0.0412], ["Si", 0.8823, 0.6281, 0.0424], ["Si", 0.0104, 0.2227, 0.9977], ["Ge", 0.2343, 0.0289, 0.0009], ["Si", 0.9867, 0.7717, 0.0004], ["Ge", 0.2513, 0.4683, 0.9993], ["Si", 0.4751, 0.2739, 0.0009], ["Ge", 0.7754, 0.9774, 0.0036], ["Si", 0.5128, 0.7205, 0.9972], ["Ge", 0.7413, 0.5111, 0.0004], ["O", 0.0663, 0.6085, 0.8812], ["O", 0.4713, 0.6151, 0.6106], ["La", 0.9447, 0.8032, 0.8949], ["La", 0.8995, 0.0828, 0.8246], ["O", 0.8791, 0.8631, 0.9827], ["O", 0.982, 0.7646, 0.5417], ["O", 0.9897, 0.014, 0.8908], ["O", 0.7108, 0.5511, 0.7519], ["Zr", 0.4496, 0.8492, 0.7423], ["La", 0.5492, 0.0522, 0.8158], ["O", 0.1811, 0.8847, 0.52], ["O", 0.8237, 0.3342, 0.6228], ["O", 0.4482, 0.0646, 0.7469], ["O", 0.6315, 0.8753, 0.7532], ["O", 0.1817, 0.4621, 0.7997], ["Zr", 0.0169, 0.9619, 0.5286], ["O", 0.1588, 0.2385, 0.8833], ["O", 0.6521, 0.0802, 0.6413], ["Zr", 0.6562, 0.6563, 0.6151], ["O", 0.9478, 0.9885, 0.4715], ["La", 0.7328, 0.242, 0.9254], ["O", 0.2991, 0.0528, 0.8553], ["La", 0.174, 0.467, 0.7222], ["O", 0.2404, 0.6603, 0.5699], ["O", 0.4693, 0.7609, 0.9501], ["O", 0.6971, 0.2548, 0.479], ["Zr", 0.0501, 0.5976, 0.8151], ["O", 0.8935, 0.0186, 0.7478], ["O", 0.0952, 0.1251, 0.5398], ["O", 0.0309, 0.577, 0.4695], ["O", 0.4531, 0.6684, 0.7418], ["O", 0.7244, 0.9529, 0.8415], ["O", 0.0551, 0.7324, 0.9579], ["La", 0.9804, 0.7897, 0.625], ["O", 0.6632, 0.5516, 0.6685], ["Zr", 0.4743, 0.2573, 0.7514], ["O", 0.6388, 0.2195, 0.7816], ["La", 0.8361, 0.604, 0.523], ["La", 0.5024, 0.2608, 0.5134], ["O", 0.4357, 0.8534, 0.8122], ["La", 0.3894, 0.5791, 0.8135], ["O", 0.2687, 0.6863, 0.4776], ["La", 0.378, 0.3465, 0.6239], ["O", 0.4892, 0.0479, 0.4765], ["O", 0.8472, 0.6204, 0.6091], ["O", 0.5342, 0.2192, 0.9592], ["La", 0.7205, 0.7508, 0.8097], ["O", 0.7327, 0.0322, 0.9534], ["La", 0.0117, 0.4, 0.8982], ["O", 0.0316, 0.6234, 0.7503], ["O", 0.3597, 0.3967, 0.5508], ["O", 0.8894, 0.796, 0.6942], ["La", 0.0309, 0.8521, 0.7484], ["O", 0.3789, 0.0934, 0.5527], ["O", 0.161, 0.3107, 0.6035], ["La", 0.2699, 0.0508, 0.7032], ["La", 0.1301, 0.0962, 0.6129], ["La", 0.4401, 0.6092, 0.5372], ["O", 0.3584, 0.5092, 0.6831], ["La", 0.4205, 0.2666, 0.8923], ["O", 0.4096, 0.25, 0.8166], ["La", 0.5993, 0.5752, 0.9068], ["O", 0.8453, 0.261, 0.8654], ["O", 0.8732, 0.3999, 0.4503], ["O", 0.302, 0.2597, 0.4734], ["O", 0.375, 0.3702, 0.9814], ["O", 0.1331, 0.1182, 0.4426], ["La", 0.7155, 0.4006, 0.8149], ["La", 0.9959, 0.4465, 0.618], ["La", 0.2952, 0.7009, 0.6429], ["O", 0.4855, 0.4647, 0.4771], ["O", 0.9885, 0.2391, 0.7803], ["La", 0.1689, 0.3263, 0.5291], ["O", 0.764, 0.4646, 0.9476], ["Zr", 0.2508, 0.892, 0.8221], ["O", 0.3887, 0.5553, 0.8857], ["O", 0.6195, 0.6202, 0.9868], ["O", 0.2851, 0.9996, 0.9492], ["Zr", 0.945, 0.2039, 0.7206], ["O", 0.9069, 0.4942, 0.8315], ["O", 0.068, 0.1185, 0.6859], ["O", 0.0439, 0.5081, 0.547], ["O", 0.6016, 0.3699, 0.8822], ["O", 0.6301, 0.6214, 0.4433], ["O", 0.9651, 0.9726, 0.5893], ["O", 0.5573, 0.279, 0.5974], ["O", 0.424, 0.8826, 0.68], ["Zr", 0.3565, 0.9548, 0.516], ["O", 0.7789, 0.191, 0.6983], ["Zr", 0.1282, 0.6709, 0.5224], ["O", 0.1798, 0.4917, 0.9506], ["La", 0.2427, 0.6768, 0.9186], ["O", 0.3398, 0.13, 0.6417], ["O", 0.1665, 0.885, 0.6461], ["La", 0.6064, 0.9198, 0.9129], ["O", 0.6492, 0.619, 0.5519], ["O", 0.4431, 0.8457, 0.5516], ["O", 0.2592, 0.8759, 0.7517], ["O", 0.6039, 0.5934, 0.8339], ["O", 0.6608, 0.8259, 0.6319], ["La", 0.4925, 0.9864, 0.6134], ["La", 0.7389, 0.963, 0.6966], ["O", 0.1107, 0.0051, 0.8018], ["Zr", 0.6789, 0.2606, 0.6468], ["O", 0.9417, 0.2839, 0.9586], ["La", 0.197, 0.2263, 0.807], ["O", 0.9405, 0.7685, 0.8165], ["O", 0.177, 0.8637, 0.883], ["O", 0.2842, 0.2626, 0.7369], ["O", 0.9879, 0.3846, 0.7001], ["O", 0.543, 0.3288, 0.6923], ["O", 0.7286, 0.7515, 0.8928], ["O", 0.2129, 0.7096, 0.8185], ["O", 0.3688, 0.8797, 0.4466], ["O", 0.4899, 0.4361, 0.7674], ["La", 0.8587, 0.5749, 0.7051], ["O", 0.8002, 0.7529, 0.475], ["Zr", 0.5346, 0.5212, 0.713], ["Zr", 0.1668, 0.0488, 0.9016], ["O", 0.1019, 0.603, 0.6576], ["O", 0.5571, 0.1064, 0.8862], ["O", 0.1124, 0.1271, 0.9786]]}, "definitions": "The barrier for holes is the channel's valence edge less the insulator's, and that for electrons is the insulator's conduction edge less the channel's. By our own rule, the glass's valence edge passes over one filled level for every 20 anions, which in oxides usually puts it 0.2 to 0.7 eV under the highest, and with nitrogen can put it further. Its conduction edge passes over up to as many empty levels that are spread over fewer than ten atoms.", "run_times": ["r²SCAN and HSE06 on the channel's crystal in our DFT code (8 atoms): 120 s on 16 vCPUs (Intel Xeon).", "melt, quench and vibrations of the glass with PET-MAD, 6 runs (98 atoms): 1,840 to 1,894 s each on 4 vCPUs (AMD EPYC).", "r²SCAN relaxation of the glass in our DFT code, 6 runs (98 atoms): 285 to 915 s each on 16 vCPUs (AMD EPYC, Intel Xeon).", "levels of the glass in our DFT code, once with HSE06 and twice with dielectric-dependent PBE0, 6 runs (98 atoms): 290 to 583 s each on 16 vCPUs (AMD EPYC).", "melt and quench of the insulator on the channel with PET-MAD, 10 runs (210 atoms): 434 to 1,147 s each on 16 vCPUs (AMD EPYC, Intel Xeon).", "r²SCAN relaxation of the stack in our DFT code, 10 runs (210 atoms): 219 to 472 s each on 16 vCPUs (AMD EPYC, Intel Xeon)."]}